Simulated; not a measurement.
{"formula": "La2Sn", "space_group": "I4/mmm", "property": "Mössbauer parameters", "of": {"nucleus": "119Sn"}, "method": {"name": "r²SCAN", "program": "dft", "known_error": "These runs use the DFT code's usual PAW data, as the ground state did."}, "notes": ["The parameters are for atoms at rest. Velocities are for the γ ray of 23.87 keV. The splitting has the sign of eQVzz, for the excited level's tabulated quadrupole moment Q of −132 mb (Stone, IAEA, INDC(NDS)-0833, 2021).", "The hyperfine field rests on the calculated magnetic order, leaves out its orbital and dipolar parts, and isn't given as a value. At Sb in Pd₂MnSb it was 15% too large (Phys. Rev. C 13, OSTI 7362589).", "The isomer shift is against CaSnO₃ or SnO₂, from the density at the nucleus by a straight line that is fitted to the measured shifts of 27 sites. How well it ranks similar crystals hasn't been tested.", "Spin–orbit coupling is left out, which can move the gradients at and beside Sn. In our tests it moved some heavy elements' by next to nothing, and Bi's in Bi₂Se₃ by over half.", "The gradients are those of the magnetic state, whose order, uneven filling of the orbitals or slight distortion can give a site a gradient or an asymmetry that the structure's symmetry forbids.", "The remaining notes are on the crystal's structure and ground state.", "r²SCAN can give a metal moments that are too large, or that the real one lacks, and can choose the wrong order."], "caution": "The crystal's structure or ground state is in some doubt; see the notes after the results.", "structure": {"cell": {"a": 4.313, "c": 10.318}, "sites": [["La", "4e", 0, 0, 0.3495], ["Sn", "2a", 0, 0, 0]], "relaxed_in": "r²SCAN", "starting_structure": "a calculated one from the Alexandria database"}, "values": {"sites": {"Sn": {"isomer_shift_mm_per_s": 1.85, "quadrupole_splitting_mm_per_s": -0.04, "Vzz_1e21_V_per_m2": 0.54, "asymmetry": 0.03, "Vzz_axis": "along c (towards a neighbouring La)", "contact_hyperfine_field_T": null}}}, "ground_state": {"method": "r²SCAN", "program": "dft", "energy_above_hull_meV_per_atom": 47, "magnetic_order": "antiferromagnetic"}, "notes_on_the_results": {"notes": ["At Sn the calculation gives a contact hyperfine field of size 4.3 T.", "By Löwdin's projections in the DFT code, Sn's valence shell holds 1.36 s and 2.95 p electrons, of which the p orbital along the axis of Vzz holds 1.01 electrons, and the two across it 0.97 each on average. These counts move charge from anions to cations, so they compare only between sites with like neighbours, and to about 0.03 electron. In our tests an imbalance of under 0.2 electron followed the gradient poorly. In a few test crystals an s electron was worth about +3.6 mm/s of shift, and a p electron −0.4.", "The remaining notes are on the crystal's structure and ground state.", "Another structure of this formula, one from Alexandria in space group Pnma, lies 46 meV per atom below the crystal.", "In its magnetic order, a distortion strains the crystal by up to 0.4%, which is averaged out in the structure that is given."]}, "run_times": {"this_property": ["r²SCAN single point with electric field gradients (6 atoms, 2,304 k-points, spin-polarised): 10 min on 16 vCPUs (Intel Xeon).", "r²SCAN single point with electric field gradients on a coarser k-mesh as a check (6 atoms, 960 k-points, spin-polarised): 1.9 min on 16 vCPUs (Intel Xeon).", "r²SCAN single point, 2 runs (6 atoms, 1,152 k-points, spin-polarised): 65 to 81 s each on 16 vCPUs.", "Together these used 3.9 vCPU-hours."]}}